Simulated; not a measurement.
{"formula": "LiTi2O4", "space_group": "Fd-3m", "property": "relaxed structure and ground state", "method": {"name": "r²SCAN+rVV10", "program": "dft", "in_general": "The crystal is relaxed with density functional theory in a plane-wave PAW code, using r²SCAN+rVV10, with spin. That is r²SCAN, a meta-GGA functional, with the nonlocal rVV10 term for dispersion forces. DFT starts from a learned potential's guess (PET-MAD or PET-OMat) where that lies near the starting structure, and from the starting structure too where the guess goes far. A few collinear magnetic orders are tried wherever a moment survives, and the relaxation keeps the starting symmetry unless such an order lowers it. All this is at 0 K, for perfectly ordered crystals, without zero-point energy, spin–orbit coupling or a Hubbard U.", "caveats": ["The ground state's runs didn't search the filling of the open d or f shell, so a state of lower energy, perhaps with a gap, may have been missed."]}, "values": {"volume_Å3_per_atom": 10.45, "density_g_per_cm3": 3.78, "formation_energy_eV_per_atom": -3.143, "cohesive_energy_eV_per_atom": 6.41, "band_gap_eV": 0.0, "magnetic_order": "ferromagnetic", "net_spin_moment_μB_per_formula_unit": 0.58, "largest_atomic_spin_moment_μB": 0.2}, "structure": {"origin_choice": 2, "cell": {"a": 8.365}, "sites": [["Li", "8a", 0.125, 0.125, 0.125], ["Ti", "16d", 0.5, 0.5, 0.5], ["O", "32e", 0.2621, 0.2621, 0.2621]], "relaxed_in": "r²SCAN+rVV10", "starting_structure": "a measured one from the Crystallography Open Database", "before_relaxation": {"space_group": "Fd-3m", "origin_choice": 2, "cell": {"a": 8.391}, "sites": [["Li", "8a", 0.125, 0.125, 0.125], ["Ti", "16d", 0.5, 0.5, 0.5], ["O", "32e", 0.265, 0.265, 0.265]]}}, "measured": ["Measured at an unlisted temperature: a = 8.391 Å (Deschanvres et al., Materials Research Bulletin, 1971; COD 1001100). The relaxed volume is 0.9% smaller. In the measured cell, the relaxed fractional coordinates put every atom within 0.05 Å of its measured place."], "notes_on_the_results": {"notes": ["Relaxed LiTi₂O₄: space group Fd-3m, 14 atoms in the primitive cell, 10.45 Å³ per atom, 3.78 g/cm³", "Neighbours: Li has 4 O at 1.99 Å [LiO₄ tetrahedron]. Ti has 6 O at 1.99 Å [TiO₆ octahedron, angles 84 to 96°]. O has 1 Li at 1.99 Å and 3 Ti at 1.99 Å. The shortest Ti–Ti distance is 2.96 Å, Li–Ti 3.47 Å and Li–Li 3.62 Å.", "Formation energy: −3.143 eV per atom, from bcc Li (space group Im-3m), ω-Ti (space group P6/mmm, lower in r²SCAN+rVV10 than its usual form) and O₂ molecules.", "Magnetism: undecided, since the lowest states are too close to rank with confidence. One has no moments, and the results here are for another, which is ferromagnetic, with a net moment of 0.58 μB per formula unit (μ₀M = 0.092 T). The moments within atomic spheres, whose radii are about 0.4 of each atom's shortest bond and so grow with it, are Ti 0.20 μB.", "This is the lowest state found from six collinear starts. On the structure relaxed from parallel spins, rougher runs with fewer k-points give the states these energies in meV per Ti: parallel, 0; parallel (0.1 μB on Ti), +0.1; no moments, +0.5. With the full k-points, and relaxed only where that promised a gain, the best other state lies 3.4 meV per Ti higher.", "Band gap (r²SCAN+rVV10): none, so it is a metal. Its electrons could fill whole bands, but these overlap the next by at least 0.83 eV. The density of states at the Fermi level, averaged over about 0.1 eV, is 0.29 per eV per atom. Its spin polarisation is 23%, in favour of the majority spin."]}, "run_times": {"this_calculation": ["r²SCAN+rVV10 single point, 7 runs (14 atoms): from 3 s (5×5×5 k-mesh, light settings) to 10 s (5×5×5 k-mesh, spin-polarised, light settings) on 4 vCPUs (AMD EPYC), summing to 39 s.", "r²SCAN+rVV10 single point, 4 runs (spin-polarised): from 4 s (14 atoms, 9×9×9 k-mesh) to 6 s (28 atoms, 64 k-points, light settings) on 16 vCPUs (AMD EPYC), summing to 21 s.", "r²SCAN+rVV10 relaxation (14 atoms, 7×7×7 k-mesh, spin-polarised, 4 steps): 10 s on 16 vCPUs (AMD EPYC).", "r²SCAN+rVV10 single point with band energies (14 atoms, 9×9×9 k-mesh, bands at 68 k-points, spin-polarised): 6 s on 16 vCPUs (AMD EPYC).", "Together these used 12 vCPU-minutes."]}}